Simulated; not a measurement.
{"formula": "CaLa2Ru", "space_group": "R3m", "property": "plasma frequency and Fermi velocity", "method": {"name": "r²SCAN", "program": "The DFT code and BoltzTraP2 26.3.1", "known_error": "In our tests on 28 metals, its plasma frequencies missed the measured ones by 13% in the median and were mostly too high, most of all in the magnets Fe and FeSn, at 1.7 and 2.6 times the measured."}, "notes": ["BoltzTraP2 interpolated the bands from 1128 irreducible k-points. The sums over the Fermi surface are at 300 K, without spin–orbit coupling. The plasma frequency is Drude's, unscreened. All electrons are taken to have one mean free path λ, which isn't calculated. Correlations that make electrons heavier are left out.", "These are the figures of the magnetic order that is given, and can change much with that order."], "values": {"plasma_frequency_eV": 2.21, "rms_fermi_velocity_1e5_m_per_s": 3.39, "resistivity_times_mean_free_path_1e-16_ohm_m2": 35.5, "lowest_plasma_frequency_eV": 2.16, "highest_plasma_frequency_eV": 2.3, "resistivity_times_mean_free_path_along_best_axis_1e-16_ohm_m2": 33.0, "resistivity_times_mean_free_path_along_worst_axis_1e-16_ohm_m2": 37.0, "spin_polarisation_of_current_percent": 11}, "structure": {"cell": {"a": 4.126, "c": 29.253}, "sites": [["Ca", "3a", 0, 0, 0], ["La", "3a", 0, 0, 0.22], ["La", "3a", 0, 0, 0.4499], ["Ru", "3a", 0, 0, 0.8357]], "relaxed_in": "r²SCAN", "starting_structure": "a calculated one from the Alexandria database"}, "ground_state": {"method": "r²SCAN", "program": "dft", "energy_above_hull_meV_per_atom": null, "magnetic_order": "ferrimagnetic"}, "notes_on_the_results": {"notes": ["The plasma frequency is 2.16 eV in the ab plane and 2.30 along c, with a root mean square of 2.21.", "The resistivity times λ is 37.0 × 10⁻¹⁶ Ω m² in the ab plane and 33.0 along c, with a harmonic mean of 35.5.", "The mean plasma frequency is 1.64 eV for the majority spin and 1.48 eV for the minority spin, which add in squares. In these sums the two spins have 0.33 and 0.26 states per eV and atom, with root-mean-square velocities of 3.37 and 3.41 × 10⁵ m/s. With one relaxation time, the current's spin polarisation is 11%, in favour of the majority spin.", "The remaining notes are on the crystal's structure and ground state.", "The spin density's absolute value adds up to 0.90 μB per formula unit, and the moments within atomic spheres, without their signs, to 0.05. Before it's relaxed, this state lies 6.5 meV per atom below the one without spin. DFT often gives a metal weak moments that the real one lacks, so this one's may not be real.", "The energy above the hull has no value, since the competing phases weren't searched for spins that no one atom holds, which could lower them too. The crystal's state without spin lies at least 79 meV per atom above the hull, by our list of measured and predicted phases in the same method, and perhaps much more. Another structure of this formula, one from Alexandria in space group C2/m, lies 46 meV per atom below the crystal's state without spin."]}, "run_times": {"this_property": ["r²SCAN single point with band energies, 7 runs (4 atoms, 2,000 k-points, spin-polarised): from 3.3 min (bands at 320 k-points) to 11 min (bands at 1,128 k-points) on 4 vCPUs (Intel Xeon), summing to 43 min.", "BoltzTraP2, band interpolation and Boltzmann transport, 4 runs (4 atoms): from 5 s (6 bands, 72 irreducible k-points) to 14 s (7 bands, 1,128 irreducible k-points) on 4 vCPUs, summing to 31 s.", "Together these used 2.9 vCPU-hours."]}}